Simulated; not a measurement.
{"series": "Permittivity and gap: rutile TiO₂ with 1 Al for Ti and 1 interstitial H in 8 formula units, in the lowest arrangement found, as a (hkl) film clamped to the lattice of IrO₂", "what_changes": "the film's plane", "about": "These values are gathered from the members' own records, and the series may have further members that aren't given here. A pair of members is compared in the methods that have both. The methods disagree on it if two put it in opposite orders, each by more than any stated margin, and it's otherwise too close to tell if one is within that margin. Signs are counted likewise. A percentage is null where the mean size is within the margin. Agreement between methods doesn't show that they're right.", "quantities": [{"quantity": "1000 over the static permittivity normal to the film", "methods_and_checks": ["DFT in VASP at 0 K, in small ordered cells, from structures that the learned potential PET-MAD proposed. Each functional has its own relaxations. A ferroelectric cell's permittivity is that of one frozen domain. So a dopant or strain that makes it more polar can lower it here, and yet raise it at room temperature, by bringing the Curie point nearer. No such permittivity has a check against measurements. Of the checks against measurements that bear on such cells, r²SCAN+rVV10 passed 1 and missed 4, as the members' records say. It missed the check of changes with doping and alloying. A doped cell is one arrangement in one shape of cell, either of which can decide the sign of a change. Undoped rutile TiO₂ is much too soft here. Its permittivity in r²SCAN+rVV10 is about 270 along a and 440 along c, against a measured 90 and 167 at room temperature, and 115 and 251 at 4 K (Samara and Peercy). So it probably turns polar too readily with strain or dopants. In PBEsol even the stress-free crystal distorts, by its vibration at (½, ½, ¼), which the real one doesn't."], "members": [{"member": "(101)", "note": "By formal charges, its ions' shifts give a polarisation in µC/cm² of 9 in r²SCAN+rVV10, 9.6 in PBEsol and 7.7 in the LDA. Since the film keeps the shear of its dopants' order, lengths in its plane differ by up to 1.4% in r²SCAN+rVV10 from those of an unsheared film on that electrode, whose permittivity could differ by tens of percent. Its own record lists a doubt.", "r²SCAN+rVV10": 8.4, "PBEsol": 5.9, "LDA": 8.3}, {"member": "(110)", "note": "By formal charges, its ions' shifts give a polarisation in µC/cm² of 33.6 in r²SCAN+rVV10, 37.1 in PBEsol and 34 in the LDA. Its own record lists a doubt.", "r²SCAN+rVV10": 11.0, "PBEsol": 12.7, "LDA": 13.5}], "agreement": {"margin": 0.4, "all methods": {"on_each_member's_sign": {"agree": 2, "disagree": 0}, "on_each_pair's_order": {"agree": 1, "disagree": 0}}, "PBEsol against r²SCAN+rVV10": {"on_each_member's_sign": {"agree": 2, "disagree": 0}, "on_each_pair's_order": {"agree": 1, "disagree": 0}, "mean_difference": -0.4, "mean_absolute_difference_as_percent_of_the_mean_size": 21.6, "mean_absolute_difference_in_changes_between_members_as_percent_of_their_mean_size": 161.5}, "LDA against r²SCAN+rVV10": {"on_each_member's_sign": {"agree": 2, "disagree": 0}, "on_each_pair's_order": {"agree": 1, "disagree": 0}, "mean_difference": 1.2, "mean_absolute_difference_as_percent_of_the_mean_size": 13.4, "mean_absolute_difference_in_changes_between_members_as_percent_of_their_mean_size": 100.0}}}, {"quantity": "1000 over the mean static permittivity", "methods_and_checks": ["DFT in VASP at 0 K, in small ordered cells, from structures that the learned potential PET-MAD proposed. Each functional has its own relaxations. A ferroelectric cell's permittivity is that of one frozen domain. So a dopant or strain that makes it more polar can lower it here, and yet raise it at room temperature, by bringing the Curie point nearer. No such permittivity has a check against measurements. Of the checks against measurements that bear on such cells, r²SCAN+rVV10 passed 1 and missed 4, as the members' records say. It missed the check of changes with doping and alloying. A doped cell is one arrangement in one shape of cell, either of which can decide the sign of a change. Undoped rutile TiO₂ is much too soft here. Its permittivity in r²SCAN+rVV10 is about 270 along a and 440 along c, against a measured 90 and 167 at room temperature, and 115 and 251 at 4 K (Samara and Peercy). So it probably turns polar too readily with strain or dopants. In PBEsol even the stress-free crystal distorts, by its vibration at (½, ½, ¼), which the real one doesn't."], "members": [{"member": "(101)", "note": "By formal charges, its ions' shifts give a polarisation in µC/cm² of 9 in r²SCAN+rVV10, 9.6 in PBEsol and 7.7 in the LDA. Since the film keeps the shear of its dopants' order, lengths in its plane differ by up to 1.4% in r²SCAN+rVV10 from those of an unsheared film on that electrode, whose permittivity could differ by tens of percent. Its own record lists a doubt.", "r²SCAN+rVV10": 9.0, "PBEsol": 6.5, "LDA": 9.3}, {"member": "(110)", "note": "By formal charges, its ions' shifts give a polarisation in µC/cm² of 33.6 in r²SCAN+rVV10, 37.1 in PBEsol and 34 in the LDA. Its own record lists a doubt.", "r²SCAN+rVV10": 14.0, "PBEsol": 15.7, "LDA": 15.3}], "agreement": {"margin": 0.4, "all methods": {"on_each_member's_sign": {"agree": 2, "disagree": 0}, "on_each_pair's_order": {"agree": 1, "disagree": 0}}, "PBEsol against r²SCAN+rVV10": {"on_each_member's_sign": {"agree": 2, "disagree": 0}, "on_each_pair's_order": {"agree": 1, "disagree": 0}, "mean_difference": -0.4, "mean_absolute_difference_as_percent_of_the_mean_size": 18.3, "mean_absolute_difference_in_changes_between_members_as_percent_of_their_mean_size": 84.0}, "LDA against r²SCAN+rVV10": {"on_each_member's_sign": {"agree": 2, "disagree": 0}, "on_each_pair's_order": {"agree": 1, "disagree": 0}, "mean_difference": 0.8, "mean_absolute_difference_as_percent_of_the_mean_size": 7.0, "mean_absolute_difference_in_changes_between_members_as_percent_of_their_mean_size": 20.0}}}, {"quantity": "the permittivity between fields of ±1 MV/cm normal to the film", "methods_and_checks": ["DFT in VASP at 0 K, in small ordered cells, from structures that the learned potential PET-MAD proposed. Each functional has its own relaxations. Of the checks against measurements that bear on such cells, r²SCAN+rVV10 passed none and missed 1, as the members' records say. A doped cell is one arrangement in one shape of cell, either of which can decide the sign of a change."], "members": [{"member": "(101)", "note": "Since the film keeps the shear of its dopants' order, lengths in its plane differ by up to 1.4% in r²SCAN+rVV10 from those of an unsheared film on that electrode, whose permittivity could differ by tens of percent. Its own record lists a doubt.", "r²SCAN+rVV10": 124.0, "PBEsol": 156.0, "LDA": 114.0}, {"member": "(110)", "note": "Its own record lists a doubt.", "r²SCAN+rVV10": 91.6, "PBEsol": 80.8, "LDA": 75.5}], "agreement": {"margin": 3.4, "all methods": {"on_each_member's_sign": {"agree": 2, "disagree": 0}, "on_each_pair's_order": {"agree": 1, "disagree": 0}}, "PBEsol against r²SCAN+rVV10": {"on_each_member's_sign": {"agree": 2, "disagree": 0}, "on_each_pair's_order": {"agree": 1, "disagree": 0}, "mean_difference": 10.6, "mean_absolute_difference_as_percent_of_the_mean_size": 19.9, "mean_absolute_difference_in_changes_between_members_as_percent_of_their_mean_size": 132.1}, "LDA against r²SCAN+rVV10": {"on_each_member's_sign": {"agree": 2, "disagree": 0}, "on_each_pair's_order": {"agree": 1, "disagree": 0}, "mean_difference": -13.0, "mean_absolute_difference_as_percent_of_the_mean_size": 12.1, "mean_absolute_difference_in_changes_between_members_as_percent_of_their_mean_size": 18.8}}}, {"quantity": "the gap, in eV", "methods_and_checks": ["DFT in VASP at 0 K, in small ordered cells, from structures that the learned potential PET-MAD proposed. Each functional has its own relaxations, but for the hybrids and any G₀W₀, which are on the r²SCAN+rVV10 structures. Of the checks against measurements that bear on such cells, HSE06 passed 1 and missed none, as the members' records say. A doped cell is one arrangement in one shape of cell, either of which can decide the sign of a change."], "members": [{"member": "(101)", "note": "Since the film keeps the shear of its dopants' order, lengths in its plane differ by up to 1.4% in r²SCAN+rVV10 from those of an unsheared film on that electrode, whose permittivity could differ by tens of percent. Its own record lists a doubt.", "r²SCAN+rVV10": 2.59, "PBEsol": 2.23, "LDA": 2.24, "HSE06": 3.78, "dielectric-dependent hybrid": 3.54}, {"member": "(110)", "note": "Its own record lists a doubt.", "r²SCAN+rVV10": 2.62, "PBEsol": 2.28, "LDA": 2.28, "HSE06": 3.81, "dielectric-dependent hybrid": 3.61}], "agreement": {"margin": 0.02, "all methods": {"on_each_member's_sign": {"agree": 2, "disagree": 0}, "on_each_pair's_order": {"agree": 1, "disagree": 0}}, "PBEsol against r²SCAN+rVV10": {"on_each_member's_sign": {"agree": 2, "disagree": 0}, "on_each_pair's_order": {"agree": 1, "disagree": 0}, "mean_difference": -0.35, "mean_absolute_difference_as_percent_of_the_mean_size": 13.4, "mean_absolute_difference_in_changes_between_members_as_percent_of_their_mean_size": 66.7}, "LDA against r²SCAN+rVV10": {"on_each_member's_sign": {"agree": 2, "disagree": 0}, "on_each_pair's_order": {"agree": 1, "disagree": 0}, "mean_difference": -0.345, "mean_absolute_difference_as_percent_of_the_mean_size": 13.2, "mean_absolute_difference_in_changes_between_members_as_percent_of_their_mean_size": 33.3}, "HSE06 against r²SCAN+rVV10": {"on_each_member's_sign": {"agree": 2, "disagree": 0}, "on_each_pair's_order": {"agree": 1, "disagree": 0}, "mean_difference": 1.19, "mean_absolute_difference_as_percent_of_the_mean_size": 45.7, "mean_absolute_difference_in_changes_between_members_as_percent_of_their_mean_size": 0.0}, "dielectric-dependent hybrid against r²SCAN+rVV10": {"on_each_member's_sign": {"agree": 2, "disagree": 0}, "on_each_pair's_order": {"agree": 1, "disagree": 0}, "mean_difference": 0.97, "mean_absolute_difference_as_percent_of_the_mean_size": 37.2, "mean_absolute_difference_in_changes_between_members_as_percent_of_their_mean_size": 133.3}}}]}